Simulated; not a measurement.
{"formula": "InCrO4", "space_group": "Cmcm", "property": "refractive index and optical absorption", "method": {"name": "r²SCAN+U by independent particles, moved to HSE06's gap, without excitons, local fields, phonons or spin–orbit coupling", "program": "dft", "known_error": "We have no test on magnets, and in our tests on 54 other crystals with direct gaps over 1.2 eV, it missed the refractive index measured below the gap by 3% on average."}, "notes": ["Spin–orbit coupling, which is left out, may change the gap and this spectrum.", "HSE06 can hold up moments and open a false gap in a compound that is really a metal, as many with one d electron or a mixed valence are.", "The onsets share the error of HSE06's gap. In our tests on 44 magnetic insulators of 3d metals, HSE06 missed the measured gap, mostly an edge of absorption, by 0.7 eV on average, and was usually too wide.", "Coordinates of k are in the reciprocal axes of the conventional cell.", "The remaining notes are on the crystal's structure and ground state.", "r²SCAN+U can choose the wrong magnetic order, or give one to a crystal that really has none."], "caution": "Some of these results are doubtful; see the notes after them.", "structure": {"cell": {"a": 5.728, "b": 8.249, "c": 6.678}, "sites": [["In", "4a", 0, 0, 0], ["Cr", "4c", 0, 0.3634, 0.25], ["O", "8f", 0, 0.2596, 0.0391], ["O", "8g", 0.2411, 0.9787, 0.25]], "relaxed_in": "r²SCAN+U (U = 1 eV on Cr)", "starting_structure": "a calculated one from the Open Quantum Materials Database"}, "values": {"refractive_index_at_long_wavelengths": 2.07, "electronic_permittivity": 4.27, "refractive_index_at_589_nm": 2.16, "refractive_index_at_589_nm_by_polarisation": {"along a": 2.09, "along b": 2.16, "along c": 2.22}, "birefringence_at_long_wavelengths": 0.111, "birefringence_at_589_nm": 0.13, "abbe_number": null, "onset_of_direct_absorption_at_1_per_μm_eV": 2.3, "onset_above_band_gap_eV": 0.02, "onset_of_direct_absorption_at_10_per_μm_eV": 3.61, "direct_absorption_at_589_nm_per_μm": 0, "efficiency_of_an_ideal_solar_cell_0.5_μm_thick_by_direct_absorption_percent": 8.1}, "ground_state": {"method": "r²SCAN+U", "program": "dft", "energy_above_hull_meV_per_atom": 73, "magnetic_order": "antiferromagnetic", "kind_of_order_is_decided_in_this_method": false}, "notes_on_the_results": {"notes": ["Every transition is moved up by 1.70 eV, which makes the least direct gap 2.28 eV, as in HSE06. That is also its band gap.", "The transition across r²SCAN+U's least direct gap, at a point near k = (0.57, 0, 0.5), is forbidden or nearly so: its Kane energy 2|p|²/m is under 0.01 eV. No transition at that point up to 3.0 eV higher has a mean Kane energy of 1 eV.", "Some polarisation reaches 1 per μm at 2.28 eV, and each has done so by 3.14 eV. But they don't all reach it at once until 3.47 eV. By axis, it is first reached at 3.14 eV along a, 2.33 eV along b and 2.28 eV along c.", "Up to 9 eV, the mean ε₂, smoothed by 0.1 eV, has 6 peaks, of which the lowest in energy and the most prominent are 1.5 at 3.7 eV, 2.5 at 4.8 eV, 6.3 at 7.4 eV and 5.9 at 8.1 eV.", "The mean index rises by 0.0314 from 656 to 486 nm, for an Abbe number of 37.0, which doesn't count, since the crystal absorbs at or near those wavelengths.", "Sunlight (AM1.5G) offers 9.3 mA/cm² above the band gap of 2.28 eV, of which a film 500 nm thick on a mirror, with no reflection at its front, absorbs 4.5. With only the radiative loss of a perfect absorber with that gap, a film's efficiency would be 8.1%. That is as uncertain as the absorption near the edge.", "The shift exceeds the gap that it corrects, so the strength of the absorption near the edge is uncertain. Where that absorption is strong, the index is uncertain too, even at long wavelengths. In a magnet one shift for all transitions is crude, and those within an ion's own shell, which colour many such crystals, are missing.", "The remaining notes are on the crystal's structure and ground state.", "The magnetic order is undecided, since the lowest states are too close to rank with confidence.", "The gap depends on the order: in r²SCAN+U and on the same k-points, another state, with a net moment of 1.0 μB per formula unit, has a gap that is 0.37 eV narrower.", "In our tests on oxides of tetravalent or pentavalent Cr, so narrow a gap in r²SCAN with a U was typically a quarter of HSE06's. So it may be several times too narrow, though the only one that we could set against measurement was too wide."]}, "run_times": {"this_property": ["HSE06 single point with band energies (12 atoms, 48 k-points, bands at 6 k-points, spin-polarised): 28 s on 16 vCPUs (AMD EPYC).", "r²SCAN+U single point with independent-particle optics (12 atoms, 240 k-points, 120-point k-mesh for the optics, 97 bands, k·p interpolation between the k-points, spin-polarised): 2.3 min on 4 vCPUs (AMD EPYC).", "r²SCAN+U single point with independent-particle optics (12 atoms, 240 k-points, 1 k-point for the optics, 26 empty bands, spin-polarised): 95 s on 4 vCPUs (AMD EPYC).", "Together these used 23 vCPU-minutes."]}}